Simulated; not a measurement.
{"property": "capture of carriers at a defect's level", "host": "α-Al₂O₃", "formula": "Al2O3", "space_group": "R-3c", "defect": "C on a site of Al next to Ca on a site of Al", "symbol": "C_Al–Ca_Al", "level": "(0/-1)", "series": ["Capture at the levels of C_Al–Ca_Al in α-Al₂O₃", "Capture at the (0/-1) level of C_Al in α-Al₂O₃, alone and with a neighbouring defect", "Capture at the (0/-1) level of Ca_Al in α-Al₂O₃, alone and with a neighbouring defect"], "method": "Every value is calculated by DFT, and not measured, in our plane-wave PAW DFT code. Each is under its method's name: the screened hybrid HSE06; DD-r²SCAN, which is r²SCAN with a share of 1/ε∞ = 0.322 of unscreened exact exchange; the middle-range hybrid HISS; or plain r²SCAN, whose gap is too narrow. The cell has 190 sites, on r²SCAN's lattice, with one mean-value k-point and smooth cutoffs centred on 510 eV (HSE06 and HISS) and 540 eV (DD-r²SCAN and r²SCAN). Each charge's start came from a search of many sites, shapes and spins in r²SCAN and HSE06, on an earlier build. HSE06 relaxed those starts. To find two states that a downhill path joins, one charge's structure is then given the other charge and relaxed. Each method relaxed both states at those spins, and followed each along the line through the minima, with closed shells kept unpolarised. Lower electronic states were searched for at both minima's structures, and not at the other points. The points take a looser SCF tolerance than the default, which moved a test's energy by under 0.2 meV. Where the carrier leaves its orbital on the defect, the difference of the two curves is extended as a straight line. Levels have Kumagai and Oba's correction (Phys. Rev. B 89, 195205), and count from that method's own band edges. The ions beyond the cell are added, as a second vibration that a point charge displaces, to the relaxation energies, Huang–Rhys factors, light, barriers and cross-sections. Cross-sections follow Alkauskas, Yan and Van de Walle (Phys. Rev. B 90, 075202), on each method's anharmonic curves. All take HSE06's electron–phonon coupling with the bands within 26 meV of the edge, uncorrected for the cell's charge, and a point charge's Sommerfeld factor at HSE06's harmonic mean mass. That analysis is by our own code. There is no spin–orbit coupling, dispersion term, vibrational entropy or narrowing of the gap by vibrations.", "lab_check": {"result": "This kind missed most of the marks that were set before it was compared with measurements. Only its levels passed. The figures are HSE06's, mostly for Si, Ge and GaN, and no gate oxide or silicon nitride was checked.", "levels": "Passed in HSE06 and DD-r²SCAN, and missed in the other two. 55 of 57 were found, and missed by 0.13 eV on average (10% of the gap), and by up to 0.67. DD-r²SCAN's missed by 0.13, HISS's by 0.18 and r²SCAN's by 0.28. Differences within a host missed by 0.14 eV, which is 90% of their mean size, though those over 0.2 eV had the right sign in 93% of pairs. The only three in oxides (Ga₂O₃ and ZnO) were all about 0.4 eV too shallow (34 to 71% of their depth). HSE06's gaps of GaN and AlN are 8% too narrow, and the other hybrids' 5 to 16% too wide. Oxides' gaps may be further off.", "relaxation_energies": "Missed. 20 were too large by 0.17 eV on average (53% of the measured mean), as an offset and not a factor, and the other hybrids' were larger still. In GaN about 0.07 eV of that comes from how the measured ones are defined. Changes within a host were good to 28%, and those over 0.1 eV had the right sign in 96% of pairs. Ten phonon energies were 37% too low, largely as they leave out the ions beyond the cell.", "light": "Missed. All 16 energies were too low, by 0.45 eV on average (17%; DD-r²SCAN's missed by 12% and HISS's by 11%) and by up to 1.3 in ZnO, though changes over 0.2 eV within a host all had the right sign. Ten widths in GaN were within 11% on average, but their order was unreliable.", "cross_sections": "Missed badly. 30 of 44 got a value. The 16 that release under three times their relaxation energy were off by a median factor of 10, and by up to 10⁵. The other 14 were off by a median factor of about 6,000, and by up to 10¹⁰ or more, nearly all too low, as were all 7 at attractive centres.", "barriers": "Missed. The cross-sections' own had a value for only 11, which missed by 0.02 eV on average, or as much as their size. Of the 16 classical barriers on the curves, 8 were under 0.1 eV, and the rest were 0.12 to 2.3 eV. So a high barrier or a small cross-section here doesn't show that the real capture is slow."}, "known_error": "A random sample, of 69 levels of 25 defects, was repeated in HSE06 in a cell about twice as large, at one k-point. In gaps over 2 eV the levels moved by 0.3% of the gap on average, the relaxation energies by 1.5% of their mean and the barriers by 5% of theirs. In narrower gaps those were 1.3%, 7% and 27%, the last mostly in a few cases. Cross-sections typically moved under twofold, but at worst by over 10⁵ (in Ge). By the later, fuller set of those repeats, about one in nine distances between the minima, and one in seven Huang–Rhys factors, moved by 10% or more. Searching 26 crossings in all coordinates changed their barriers by about 20% of their mean, and lowered 5 by over 0.1 eV. In a small cell, VASP's HSE06 repeated 172 sums of the two relaxation energies to 0.3% of their mean in the wider gaps, and to 0.5% in the narrower. In one more it ended in another electronic state, and was 55% higher. A barrier that rests on an extended curve is rough. Searching 61 defects again, with three times the random moves, found a lower state at 7 of their 183 stable charges (4%).", "definitions": "Q is the mass-weighted distance along the straight line from the higher charge's minimum (x = 0) to the lower's (x = 1). A charge's relaxation energy is its energy at the other's structure above its own minimum. Its phonon energy is from the cell's curvature along Q about that minimum, and its Huang–Rhys factor counts the phonons in its relaxation. A barrier on the curves is the least classical energy at which the two states meet, with the carrier at its band's edge. Tunnelling or a crossing off the line can make a real activation energy far lower, and a repulsive centre's field adds to it. Marcus's is (released − λ)²/4λ, for the mean relaxation energy λ, where the two are within twofold. A capture is inverted if it releases more than the final charge's relaxation energy. Light's energies are vertical ones, between the level and that band's edge. They're given where they lie in the gap and both charges keep the carrier on the defect, and don't show that it glows. A width is at half height, for a Gaussian. It takes one vibration along the line for all those in the cell, and so is narrower than they would give wherever soft and stiff ones both take part. A cross-section is for direct capture by many phonons alone, into one final structure, and is the coefficient over √(3kT/m), with the density-of-states mass. It leaves out capture through excited or hydrogen-like states, other vibrations, Auger capture and light, so a real one can be far larger. The carrier is taken to be in its band, though many oxides trap holes by themselves. A host's atom between the sites, with an empty site beside it, has sometimes just swung aside by about 1 Å, with its bonds whole. A small v is a vacancy.", "band_gap_eV": {"HSE06": 8.11, "DD-r²SCAN": 10.15, "HISS": 9.45, "r²SCAN": 7.15}, "level_above_valence_band_eV": {"HSE06": 5.26, "DD-r²SCAN": 6.22, "HISS": 5.86, "r²SCAN": 4.32}, "distance_between_the_minima_u½Å": {"HSE06": 1.65, "DD-r²SCAN": 1.68, "HISS": 1.65, "r²SCAN": 1.67}, "longest_move_of_an_atom_Å": {"HSE06": 0.2, "DD-r²SCAN": 0.2, "HISS": 0.2, "r²SCAN": 0.2}, "part_of_each_relaxation_energy_from_ions_beyond_the_cell_eV": 0.39, "states": [{"charge": 0, "net_spin_μB": 0, "structure_in_HSE06": "One Ca lies 0.30 Å from a 6-fold site of Al, with 6 O at 2.05 to 2.31 Å and 1 C at 2.99 Å. One C lies 0.83 Å from a 6-fold site of Al, with 3 O at 1.24 to 1.32 Å. Those two atoms are 2.99 Å apart.", "relaxation_energy_eV": {"HSE06": 2.17, "DD-r²SCAN": 2.37, "HISS": 2.33, "r²SCAN": 2.09}, "phonon_energy_meV": {"HSE06": 76, "DD-r²SCAN": 78, "HISS": 78, "r²SCAN": 74}, "Huang_Rhys_factor": {"HSE06": 27.0, "DD-r²SCAN": 29.0, "HISS": 28.0, "r²SCAN": 26.0}}, {"charge": -1, "net_spin_μB": 1, "structure_in_HSE06": "One Ca lies 0.30 Å from a 6-fold site of Al, with 6 O at 2.06 to 2.31 Å and 1 C at 2.98 Å. One C lies 0.64 Å from a 6-fold site of Al, with 3 O at 1.34 to 1.40 Å. Those two atoms are 2.98 Å apart.", "relaxation_energy_eV": {"HSE06": 1.81, "DD-r²SCAN": 1.99, "HISS": 1.94, "r²SCAN": 1.81}, "phonon_energy_meV": {"HSE06": 73, "DD-r²SCAN": 76, "HISS": 76, "r²SCAN": 72}, "Huang_Rhys_factor": {"HSE06": 23.0, "DD-r²SCAN": 25.0, "HISS": 24.0, "r²SCAN": 23.0}}], "electron_capture": {"reaction": "C_Al–Ca_Al(0) + e⁻ → C_Al–Ca_Al(-1)", "centre": "neutral", "energy_released_eV": {"HSE06": 2.85, "DD-r²SCAN": 3.93, "HISS": 3.58, "r²SCAN": 2.83}, "Marcus's_barrier_eV": {"HSE06": 0.09, "DD-r²SCAN": 0.35, "HISS": 0.25, "r²SCAN": 0.1}, "emitted_light_eV": {"HSE06": 1.04, "DD-r²SCAN": 1.94, "HISS": 1.64, "r²SCAN": 1.02}, "its_width_at_0_K_eV": {"HSE06": 0.75, "DD-r²SCAN": 0.79, "HISS": 0.79, "r²SCAN": 0.75}, "absorbed_light_that_frees_the_carrier_eV": {"HSE06": 5.02, "DD-r²SCAN": 6.3, "HISS": 5.91, "r²SCAN": 4.92}, "direct_multiphonon_cross_section_at_300_K_cm²": {"HSE06": 3.2e-16, "DD-r²SCAN": 4.9e-20, "HISS": 1.7e-18, "r²SCAN": 3.8e-16}, "its_range_among_the_hybrids_in_decades": 3.8, "in_HSE06": {"coupling_eV_per_u½Å": 0.09, "coupling_taken_at": "C_Al–Ca_Al(-1)", "Sommerfeld_factor_at_300_K": 1.0, "coefficient_at_300_K_cm³_per_s": 6e-09, "cross_section_cm²": {"150 K": 3.7e-16, "450 K": 3.7e-16}, "its_activation_energy_near_300_K_eV": 0.0}}, "hole_capture": {"reaction": "C_Al–Ca_Al(-1) + h⁺ → C_Al–Ca_Al(0)", "centre": "attractive", "energy_released_eV": {"HSE06": 5.26, "DD-r²SCAN": 6.22, "HISS": 5.86, "r²SCAN": 4.32}, "Marcus's_barrier_eV": {"HSE06": 1.34, "DD-r²SCAN": 1.87, "HISS": 1.63, "r²SCAN": 0.72}, "emitted_light_eV": {"HSE06": 3.09, "DD-r²SCAN": 3.85, "HISS": 3.54, "r²SCAN": 2.23}, "its_width_at_0_K_eV": {"HSE06": 0.95, "DD-r²SCAN": 1.01, "HISS": 1.01, "r²SCAN": 0.89}, "absorbed_light_that_frees_the_carrier_eV": {"HSE06": 7.08, "DD-r²SCAN": 8.21, "HISS": 7.8, "r²SCAN": 6.13}, "doubts_on_the_cross_section": "With the coupling at C_Al–Ca_Al(-1) instead, HSE06 gives 1.2e-22 cm². An attractive centre often captures much faster through its hydrogen-like states.", "direct_multiphonon_cross_section_at_300_K_cm²": {"HSE06": "under 1e-24", "DD-r²SCAN": "under 1e-24", "HISS": "under 1e-24", "r²SCAN": 4e-22}, "in_HSE06": {"coupling_eV_per_u½Å": 0.0016, "coupling_taken_at": "C_Al–Ca_Al(0)", "Sommerfeld_factor_at_300_K": 15.0}}, "agreement_between_methods": {"the_level_lies": {"in the gap's upper half": "HSE06, DD-r²SCAN, HISS and r²SCAN"}, "the_lower_barrier_on_the_curves_is": {"the electron's": "HSE06, DD-r²SCAN, HISS and r²SCAN"}, "the_electron's_capture_is": {"inverted": "HSE06, DD-r²SCAN, HISS and r²SCAN"}, "the_hole's_capture_is": {"inverted": "HSE06, DD-r²SCAN, HISS and r²SCAN"}, "range_of_λ_among_the_hybrids_as_percent_of_its_mean": 9}, "atoms_in_HSE06": {"orbital_that_takes_the_carrier": "By Löwdin's projections at x = 0.5 and one k-point, which can make like atoms differ, it has 58% on C1 (mostly p), 10% on O1 (mostly p), 10% on O2 (mostly p) and 6% on O3 (mostly p), and 0% on the half of the atoms that is furthest from the defect.", "bonds_and_near_distances_that_change_most_Å_from_0_to_-1": ["Al2–O1 2.454 → 2.179", "Al1–O2 2.374 → 2.198", "Al4–O2 2.454 → 2.315", "O1–Al3 2.149 → 2.016", "O2–C1 1.283 → 1.397", "O1–C1 1.244 → 1.339"], "columns": "atom | place at x = 0, in Å from the defect's middle | move to x = 1, in Å | moments at x = 0 and 1, in μB | Bader charges likewise", "nearest_atoms": ["Ca1 | 0.03 -1.47 0.29 | -0.01 0.00 0.00 | 0.00 0.01 | 1.55 1.54", "C1 | -0.03 1.47 -0.29 | 0.03 -0.05 -0.19 | 0.00 0.56 | 2.42 1.70", "O1 | 0.68 0.45 -0.38 | 0.16 -0.06 0.10 | 0.00 0.09 | -1.38 -1.43", "O2 | -1.31 1.39 -0.21 | -0.04 -0.12 0.04 | 0.00 0.09 | -1.41 -1.43", "O3 | 0.59 2.62 -0.20 | 0.01 0.03 0.01 | 0.00 0.08 | -1.45 -1.47", "O4 | 0.82 -3.27 -0.30 | 0.00 0.00 0.00 | 0.00 0.00 | -1.68 -1.68", "O5 | -1.95 -1.30 -0.33 | -0.01 -0.03 0.01 | 0.00 0.00 | -1.68 -1.68", "O6 | 1.51 -1.41 2.01 | 0.00 -0.01 0.00 | 0.00 0.00 | -1.69 -1.69", "O7 | -0.77 -2.82 1.98 | 0.00 -0.01 0.01 | 0.00 0.00 | -1.69 -1.69", "O8 | -0.84 -0.15 1.98 | 0.01 -0.02 0.04 | 0.00 0.00 | -1.69 -1.69", "Al1 | -2.46 -0.19 1.14 | 0.04 0.03 -0.02 | 0.00 0.01 | 2.58 2.58", "Al2 | 2.46 -0.10 1.21 | -0.07 0.03 -0.05 | 0.00 0.01 | 2.58 2.58", "Al3 | 2.35 0.00 -1.67 | -0.05 0.01 0.04 | 0.00 0.01 | 2.59 2.59", "Al4 | -2.43 -0.19 -1.73 | 0.03 0.04 0.04 | 0.00 0.01 | 2.58 2.58"]}, "curves_in_HSE06": {"columns": "x | Q in u½Å | the cell's energy in eV above its own minimum, of C_Al–Ca_Al(0) | of C_Al–Ca_Al(-1). Brackets mark a point that the curve leaves out, as one charge's electrons are changing their state there or before it, and a dash one that wasn't obtained.", "points": ["-1.20 | -1.98 | 2.593 | 5.167", "-0.87 | -1.44 | 1.395 | 3.954", "-0.57 | -0.94 | 0.597 | 2.968", "-0.28 | -0.45 | 0.140 | 2.124", "0.00 | 0.00 | 0.000 | 1.416", "0.25 | 0.41 | 0.116 | 0.854", "0.50 | 0.82 | 0.460 | 0.402", "0.75 | 1.23 | 1.021 | 0.105", "1.00 | 1.65 | 1.777 | 0.000", "1.29 | 2.13 | 2.857 | 0.150", "1.58 | 2.60 | 4.093 | 0.601", "1.88 | 3.10 | 5.529 | 1.393", "2.21 | 3.64 | 7.213 | 2.587"]}, "host_crystal": {"primitive_cell_Å": ["-4.7596 0.0000 0.0000", "2.3798 -4.1219 0.0000", "-2.3798 1.3740 4.3321"], "supercell_matrix": [[-2, -3, -1], [0, 2, -1], [3, 0, -1]], "nearest_image_Å": 12.7, "means_over_directions_in_r²SCAN": {"optical_permittivity": 3.1, "static_permittivity": 10.1, "mean_longitudinal_optical_phonon_meV": 108}, "masses_of_one_band_and_valley_in_HSE06": {"electron": {"density_of_states": 0.38, "harmonic_mean": 0.38}, "hole": {"density_of_states": 2.1, "harmonic_mean": 0.9}}}, "run_times": ["HSE06 relaxation and search for lower electronic states in our DFT code, 3 runs (190 atoms): 18 to 34 s each on one H100.", "HSE06 in our DFT code: both charges' relaxations, the points of both curves, and the searches for lower electronic states (190 atoms): 142 s on one H100.", "HSE06 relaxation of the perfect supercell, and band edges in the primitive cell, in our DFT code (190 atoms): 22 s on one H200.", "HSE06 electron–phonon couplings with the band edges in our DFT code (190 atoms): 101 s on one H100.", "DD-r²SCAN in our DFT code: both charges' relaxations, the points of both curves, and the searches for lower electronic states (190 atoms): 186 s on one H100.", "DD-r²SCAN relaxation of the perfect supercell, and band edges in the primitive cell, in our DFT code (190 atoms): 14 s on one H200.", "HISS in our DFT code: both charges' relaxations, the points of both curves, and the searches for lower electronic states (190 atoms): 201 s on one H100.", "HISS relaxation of the perfect supercell, and band edges in the primitive cell, in our DFT code (190 atoms): 28 s on one H200.", "r²SCAN in our DFT code: both charges' relaxations, the points of both curves, and the searches for lower electronic states (190 atoms): 700 s on 32 vCPUs (AMD EPYC 9755).", "r²SCAN relaxation of the perfect supercell, and band edges in the primitive cell, in our DFT code (190 atoms): 12 s on 32 vCPUs (AMD EPYC)."]}